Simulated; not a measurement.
{"formula": "Ba2AuZn4Ga3", "space_group": "P-4m2", "property": "electric field gradients and quadrupole couplings", "method": {"name": "r²SCAN", "program": "dft", "known_error": "These runs use's own PAW data, which differ from the ground state's."}, "notes": ["The gradients are for atoms at rest. Vzz is the tensor's principal value of largest size. A coupling is the size of eQVzz/h, for the isotope's tabulated quadrupole moment Q (Stone, IAEA, INDC(NDS)-0833, 2021). A site's number counts its element's sites in the structure's order.", "Spin–orbit coupling is left out, which can move the gradients at and beside Au. In our tests it moved some heavy elements' by next to nothing, and Bi's in Bi₂Se₃ by over half."], "structure": {"cell": {"a": 4.578, "c": 10.559}, "sites": [["Ba", "2g", 0, 0.5, 0.2503], ["Au", "1a", 0, 0, 0], ["Zn", "1c", 0.5, 0.5, 0.5], ["Zn", "1d", 0, 0, 0.5], ["Zn", "2g", 0, 0.5, 0.8756], ["Ga", "1b", 0.5, 0.5, 0], ["Ga", "2g", 0, 0.5, 0.6256]], "relaxed_in": "r²SCAN", "starting_structure": "a calculated one from the Alexandria database"}, "values": {"sites": {"Ba": {"Vzz_1e21_V_per_m2": -3.06, "asymmetry": 0.22, "isotope": "137Ba", "quadrupole_coupling_size_MHz": 17.5, "highest_NQR_line_MHz": 8.8}, "Au": {"Vzz_1e21_V_per_m2": 27.3, "asymmetry": 0.0, "Vzz_axis": "along c", "isotope": "197Au", "quadrupole_coupling_size_MHz": 361, "highest_NQR_line_MHz": 180}, "Zn1": {"Vzz_1e21_V_per_m2": -1.28, "asymmetry": 0.0, "isotope": "67Zn", "quadrupole_coupling_size_MHz": 3.79, "highest_NQR_line_MHz": 1.14}, "Zn2": {"Vzz_1e21_V_per_m2": -1.12, "asymmetry": 0.0, "isotope": "67Zn", "quadrupole_coupling_size_MHz": 3.29, "highest_NQR_line_MHz": 0.988}, "Zn3": {"Vzz_1e21_V_per_m2": 2.66, "asymmetry": 0.02, "isotope": "67Zn", "quadrupole_coupling_size_MHz": 7.86, "highest_NQR_line_MHz": 2.36}, "Ga1": {"Vzz_1e21_V_per_m2": -4.57, "asymmetry": 0.0, "isotope": "69Ga", "quadrupole_coupling_size_MHz": 18.9, "highest_NQR_line_MHz": 9.44}, "Ga2": {"Vzz_1e21_V_per_m2": 1.78, "asymmetry": 0.1, "isotope": "69Ga", "quadrupole_coupling_size_MHz": 7.36, "highest_NQR_line_MHz": 3.68}}}, "ground_state": {"method": "r²SCAN", "program": "dft", "energy_above_hull_meV_per_atom": 57, "magnetic_order": "none"}, "notes_on_the_results": {"notes": ["By Löwdin's projections in the DFT code, Au's d orbitals hold 9.73 electrons, and dxy + dx²−y² − (dxz + dyz)/2 − dz² is −0.01, with z along the axis of Vzz. These counts move charge from anions to cations, so they compare only between sites with like neighbours, and to about 0.03 electron. A positive imbalance makes Vzz more positive, but uneven p orbitals, which aren't counted, often outweigh it.", "The gradient at Au is less sure than the known error says. Those of linear gold(I) were 11 to 38% too small, and those of square-planar gold(III) up to 1.9 mm/s off, most of all where the measured one is near zero.", "At Ba, Zn1, Zn2, Zn3, Ga1 and Ga2, a coarser mesh of k-points may change the gradient by up to a quarter, or by 0.04 × 10²¹ V/m² where it is small."]}, "run_times": {"this_property": ["r²SCAN single point with electric field gradients (10 atoms, 1,800 k-points): 77 s on 4 vCPUs (Intel Xeon).", "r²SCAN single point with electric field gradients on a coarser k-mesh as a check (10 atoms, 800 k-points): 46 s on 4 vCPUs (Intel Xeon).", "r²SCAN single point (10 atoms, 384 k-points): 47 s on 4 vCPUs (AMD EPYC).", "Together these used 11 vCPU-minutes."]}}